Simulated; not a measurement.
{"formula": "U3Co2Si7", "space_group": "Cmmm", "property": "plasma frequency and Fermi velocity", "method": {"name": "r²SCAN", "program": "The DFT code and BoltzTraP2 26.3.1", "known_error": "In our tests on 28 metals, its plasma frequencies missed the measured ones by 13% in the median and were mostly too high, most of all in the magnets Fe and FeSn, at 1.7 and 2.6 times the measured."}, "notes": ["BoltzTraP2 interpolated the bands from 403 irreducible k-points. The sums over the Fermi surface are at 300 K, without spin–orbit coupling, averaged over magnetic domains. The plasma frequency is Drude's, unscreened. All electrons are taken to have one mean free path λ, which isn't calculated. Correlations that make electrons heavier are left out.", "In reality an actinide's 5f bands are much changed by spin–orbit coupling and by correlation, which are left out, so these figures are only a rough guide wherever those bands reach the Fermi level.", "These are the figures of the magnetic order that is given, and can change much with that order.", "The remaining notes are on the crystal's structure and ground state.", "A partly filled 5f shell has several states in r²SCAN, and a calculation can end in one that is up to 0.1 eV per atom above the lowest, with another gap and another ranking of the magnetic orders. In our tests, r²SCAN's volumes for metals with moments on uranium ran from 4% too small to 7% too large.", "DFT can miss strong correlation in the 5f bands of uranium, so the real states at the Fermi level may be quite different.", "r²SCAN can give a metal moments that are too large, or that the real one lacks, and can choose the wrong order."], "caution": "The crystal's structure or ground state is in some doubt; see the notes after the results.", "values": {"plasma_frequency_eV": 1.6, "rms_fermi_velocity_1e5_m_per_s": 1.75, "resistivity_times_mean_free_path_1e-16_ohm_m2": 38.9, "lowest_plasma_frequency_eV": 1.14, "highest_plasma_frequency_eV": 1.98, "resistivity_times_mean_free_path_along_best_axis_1e-16_ohm_m2": 26.8, "resistivity_times_mean_free_path_along_worst_axis_1e-16_ohm_m2": 66.0}, "structure": {"cell": {"a": 3.961, "b": 24.695, "c": 4.017}, "sites": [["U", "2a", 0, 0, 0], ["U", "4j", 0, 0.3163, 0.5], ["Co", "4i", 0, 0.1289, 0], ["Si", "2c", 0.5, 0, 0.5], ["Si", "4i", 0, 0.2213, 0], ["Si", "4i", 0, 0.4134, 0], ["Si", "4j", 0, 0.0872, 0.5]], "relaxed_in": "r²SCAN", "starting_structure": "a calculated one from the Materials Project"}, "ground_state": {"method": "r²SCAN", "program": "dft", "energy_above_hull_meV_per_atom": 0, "magnetic_order": "antiferromagnetic"}, "notes_on_the_results": {"notes": ["The plasma frequency is 1.98 eV along a, 1.56 along c and 1.14 along b, with a root mean square of 1.60. On their own k-mesh, these sums have 0.52 states per eV and atom at the Fermi level.", "The resistivity times λ is 26.8 × 10⁻¹⁶ Ω m² along a, 40.6 along c and 66.0 along b, with a harmonic mean of 38.9.", "The remaining notes are on the crystal's structure and ground state.", "The ground state's moments on uranium are the spins alone, without the orbital moments that spin–orbit coupling brings. The real moments on uranium, and their order, may be quite different, and in many such metals they vanish.", "In its magnetic order, a distortion strains the crystal by up to 0.4% and shifts atoms by up to 0.08 Å, which is averaged out in the structure that is given."]}, "run_times": {"this_property": ["r²SCAN single point with band energies, 6 runs (24 atoms, 270 k-points, spin-polarised): from 3.0 min (bands at 64 k-points) to 3.8 min (bands at 320 k-points) on 32 vCPUs (AMD EPYC), summing to 20 min.", "BoltzTraP2, band interpolation and Boltzmann transport, 3 runs (24 atoms, 24 bands): from 4 s (180 irreducible k-points) to 7 s (403 irreducible k-points) on 4 vCPUs (AMD EPYC), summing to 16 s.", "Together these used 11 vCPU-hours."]}}